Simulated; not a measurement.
{"formula": "Ba8Ag2Au3", "space_group": "Cmmm", "property": "plasma frequency and Fermi velocity", "method": {"name": "r²SCAN", "program": "The DFT code and BoltzTraP2 26.3.1", "known_error": "In our tests on 28 metals, its plasma frequencies missed the measured ones by 13% in the median and were mostly too high, most of all in the magnets Fe and FeSn, at 1.7 and 2.6 times the measured."}, "notes": ["BoltzTraP2 interpolated the bands from 1233 irreducible k-points. The sums over the Fermi surface are at 300 K, without spin–orbit coupling. The plasma frequency is Drude's, unscreened. All electrons are taken to have one mean free path λ, which isn't calculated. Correlations that make electrons heavier are left out."], "structure": {"cell": {"a": 11.436, "b": 16.188, "c": 5.652}, "sites": [["Ba", "4i", 0, 0.1213, 0], ["Ba", "4i", 0, 0.3827, 0], ["Ba", "8q", 0.2436, 0.3804, 0.5], ["Ag", "4j", 0, 0.2462, 0.5], ["Au", "2c", 0.5, 0, 0.5], ["Au", "4g", 0.2423, 0, 0]], "relaxed_in": "r²SCAN", "starting_structure": "a calculated one from the Alexandria database"}, "values": {"plasma_frequency_eV": 2.14, "rms_fermi_velocity_1e5_m_per_s": 2.84, "resistivity_times_mean_free_path_1e-16_ohm_m2": 32.2, "lowest_plasma_frequency_eV": 2.09, "highest_plasma_frequency_eV": 2.18, "resistivity_times_mean_free_path_along_best_axis_1e-16_ohm_m2": 31.9, "resistivity_times_mean_free_path_along_worst_axis_1e-16_ohm_m2": 32.6}, "ground_state": {"method": "r²SCAN", "program": "dft", "energy_above_hull_meV_per_atom": 40, "magnetic_order": "none"}, "notes_on_the_results": {"notes": ["The plasma frequency is 2.18 eV along c, 2.15 along a and 2.09 along b, with a root mean square of 2.14. On their own k-mesh, these sums have 0.87 states per eV and atom at the Fermi level.", "The resistivity times λ is 31.9 × 10⁻¹⁶ Ω m² along c, 32.1 along a and 32.6 along b, with a harmonic mean of 32.2."]}, "run_times": {"this_property": ["r²SCAN single point with band energies, 9 runs (13 atoms, 96 k-points): from 13 s (bands at 33 k-points) to 1.9 min (bands at 1,233 k-points) on 16 vCPUs, summing to 6.9 min.", "BoltzTraP2, band interpolation and Boltzmann transport, 5 runs (13 atoms, 10 bands): from 2 s (33 irreducible k-points) to 11 s (1,233 irreducible k-points) on 4 vCPUs (AMD EPYC), summing to 22 s.", "Together these used 1.9 vCPU-hours."]}}